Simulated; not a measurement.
{"material": "amorphous SnO₂ on Ge", "family": "amorphous insulators on silicon, germanium and other cubic channels", "design": {"channel": "Ge", "host": "Sn", "guest": null, "share": 0.2, "nitrogen": 0}, "what": "one periodic stack of amorphous SnO₂ and Ge(001), with two interfaces", "formula": "Sn45Ge88O106", "method": "A stack is periodic, with two abrupt interfaces on Ge(001), and has no native oxide, interlayer, hydrogen or fixed charge. The insulator has just enough extra anions to take the electrons of the faces' cut bonds. The insulator was melted and quenched between the faces by the learned potential PET-MAD, with every mass set to 25 u, under restraints that keep the channel whole, its back bonds free of anions, the anions apart and the film unpolarised. Then r²SCAN relaxed it for up to about eight steps at one k-point, with the channel's inner planes held, and lined up the two sides by the potentials at their atoms. The insulator's edges are medians over 6 cells of the glass alone, which PET-MAD quenched and r²SCAN relaxed. They are from PBE0 with 1/ε∞ of exact exchange, in one snapshot of PET-MAD's zero-point and 300 K vibrations. The channel's edges are HSE06's at r²SCAN's lattice, with the valence edge raised as spin–orbit coupling raises r²SCAN's. The code is our DFT code, but for the channel's lattice and spin–orbit shift and the glass's ε∞, which are VASP's.", "check_against_measurements": {"summary": "This method failed its check, against internal photoemission from one group on 12 channels and photoemission from seven groups on silicon. Between channels, a change in the insulator's conduction edge over the channel's valence edge was 0.68 eV off (root mean square), where 0.5 was allowed and predicting no change gives 0.70. A change of insulator was 0.69 eV off for electrons, against 0.64, and 0.87 for holes, against 0.92. Without silica, both were about twice as far off as predicting no change. Against internal photoemission, the conduction edges of insulators other than silica lay 0.5 eV too low on silicon, on average, and 0.5 eV too high on germanium. Barriers for holes were 0.7 eV too high on average, and Al₂O₃'s and HfO₂'s on silicon 0.9 to 2.3 eV too high. Nine of the alloy channels weren't compared, SiGe among them. The channel's gap, which the barrier for electrons subtracts, is unchecked, as are the density, the permittivity and the bonds.", "properties": {}}, "caveats": ["The potential feels no long-range field, and it sets where the ions near the interface end up, and so the interface's dipole. Melting eight pairs again in r²SCAN moved their mean barriers by up to 0.7 eV, and the standard errors leave that out.", "A stack has a gap if r²SCAN gives it over 0.3 eV at its one k-point. The others are averaged in, and the mean is unsound if they are the majority.", "By our own rule, a cell is partly crystallised if its cations' strongest Bragg peak is over half a perfect crystal's. Glassy ones have 0.15 to 0.4 of it, and some lie between.", "The hybrid's gaps of these glasses can miss those of real films by about 2 eV either way. Silica's is 9.9 eV against a measured 8.9 (Afanas'ev and Stesmans, 2000)."], "this_stack": {"electron_barrier_ev": null, "hole_barrier_ev": null, "r2scan_gap_at_one_k_point_ev": 0.163}, "mean_of_all_stacks": {"electron_barrier_ev": null, "hole_barrier_ev": null, "percent_with_a_gap": 40.0}, "partly_crystallised": false, "strongest_bragg_peak_of_the_cations": 0.224, "mean_atom_of_the_channel_faces": {"bonds_to_insulator_anions": 2.125, "bonds_to_insulator_cations": 0.0, "bonds_along_the_face": 0.0, "share_with_under_four_bonds": 0.0}, "largest_force_left_ev_angstrom": 0.062, "quench_ps": 14.1, "structure_from_learned_potential": {"lattice_angstrom": [[11.361, 0.0, 0.0], [0.0, 11.361, 0.0], [0.0, 0.0, 32.851]], "sites_fractional": [["Ge", 0.9819, 0.969, 0.4353], ["Ge", 0.2742, 0.2646, 0.4321], ["Ge", 0.9733, 0.4861, 0.4412], ["Ge", 0.2788, 0.7631, 0.4304], ["Ge", 0.529, 0.9749, 0.438], ["Ge", 0.7228, 0.216, 0.4347], ["Ge", 0.4967, 0.4603, 0.4348], ["Ge", 0.7736, 0.7698, 0.4194], ["Ge", 0.1222, 0.3776, 0.3943], ["Ge", 0.386, 0.1105, 0.3943], ["Ge", 0.1289, 0.8719, 0.39], ["Ge", 0.387, 0.613, 0.3919], ["Ge", 0.632, 0.3621, 0.388], ["Ge", 0.8796, 0.1208, 0.393], ["Ge", 0.6278, 0.8765, 0.3817], ["Ge", 0.8876, 0.6172, 0.3877], ["Ge", 0.0015, 0.2512, 0.3491], ["Ge", 0.2513, 0.0027, 0.3479], ["Ge", 0.0055, 0.7487, 0.3458], ["Ge", 0.2475, 0.4999, 0.3484], ["Ge", 0.4968, 0.2432, 0.347], ["Ge", 0.7546, 0.008, 0.345], ["Ge", 0.4986, 0.7446, 0.3457], ["Ge", 0.7507, 0.4994, 0.3469], ["Ge", 0.125, 0.125, 0.3026], ["Ge", 0.375, 0.375, 0.3026], ["Ge", 0.125, 0.625, 0.3026], ["Ge", 0.375, 0.875, 0.3026], ["Ge", 0.625, 0.125, 0.3026], ["Ge", 0.875, 0.375, 0.3026], ["Ge", 0.625, 0.625, 0.3026], ["Ge", 0.875, 0.875, 0.3026], ["Ge", 0.0, 0.0, 0.2594], ["Ge", 0.25, 0.25, 0.2594], ["Ge", 0.0, 0.5, 0.2594], ["Ge", 0.25, 0.75, 0.2594], ["Ge", 0.5, 0.0, 0.2594], ["Ge", 0.75, 0.25, 0.2594], ["Ge", 0.5, 0.5, 0.2594], ["Ge", 0.75, 0.75, 0.2594], ["Ge", 0.125, 0.375, 0.2161], ["Ge", 0.375, 0.125, 0.2161], ["Ge", 0.125, 0.875, 0.2161], ["Ge", 0.375, 0.625, 0.2161], ["Ge", 0.625, 0.375, 0.2161], ["Ge", 0.875, 0.125, 0.2161], ["Ge", 0.625, 0.875, 0.2161], ["Ge", 0.875, 0.625, 0.2161], ["Ge", 0.0, 0.25, 0.1729], ["Ge", 0.25, 0.0, 0.1729], ["Ge", 0.0, 0.75, 0.1729], ["Ge", 0.25, 0.5, 0.1729], ["Ge", 0.5, 0.25, 0.1729], ["Ge", 0.75, 0.0, 0.1729], ["Ge", 0.5, 0.75, 0.1729], ["Ge", 0.75, 0.5, 0.1729], ["Ge", 0.125, 0.125, 0.1297], ["Ge", 0.375, 0.375, 0.1297], ["Ge", 0.125, 0.625, 0.1297], ["Ge", 0.375, 0.875, 0.1297], ["Ge", 0.625, 0.125, 0.1297], ["Ge", 0.875, 0.375, 0.1297], ["Ge", 0.625, 0.625, 0.1297], ["Ge", 0.875, 0.875, 0.1297], ["Ge", 0.0041, 0.9949, 0.0845], ["Ge", 0.2409, 0.2638, 0.0877], ["Ge", 0.9984, 0.5044, 0.0859], ["Ge", 0.2524, 0.7511, 0.0824], ["Ge", 0.4932, 0.0063, 0.0838], ["Ge", 0.7555, 0.246, 0.085], ["Ge", 0.5126, 0.4896, 0.0859], ["Ge", 0.7488, 0.755, 0.0842], ["Ge", 0.1317, 0.3963, 0.0417], ["Ge", 0.3675, 0.1502, 0.0442], ["Ge", 0.1354, 0.8891, 0.036], ["Ge", 0.3895, 0.6165, 0.0445], ["Ge", 0.6529, 0.3811, 0.0393], ["Ge", 0.8811, 0.1225, 0.0415], ["Ge", 0.6243, 0.884, 0.0396], ["Ge", 0.8932, 0.6427, 0.0424], ["Ge", 0.0302, 0.2377, 0.0041], ["Ge", 0.2504, 0.0419, 0.9926], ["Ge", 0.9822, 0.7894, 0.9932], ["Ge", 0.2508, 0.5395, 0.9926], ["Ge", 0.5035, 0.2701, 0.0013], ["Ge", 0.7602, 0.9957, 0.9932], ["Ge", 0.539, 0.7119, 0.0017], ["Ge", 0.7779, 0.5275, 0.9936], ["O", 0.3591, 0.6826, 0.8879], ["O", 0.0356, 0.567, 0.4803], ["O", 0.193, 0.8891, 0.9047], ["O", 0.1444, 0.814, 0.6421], ["O", 0.5406, 0.1202, 0.99], ["O", 0.6325, 0.1144, 0.7218], ["O", 0.4012, 0.2856, 0.7929], ["O", 0.2042, 0.5274, 0.8492], ["O", 0.0043, 0.9086, 0.8364], ["O", 0.0118, 0.32, 0.8073], ["Sn", 0.7181, 0.0425, 0.802], ["Sn", 0.2349, 0.0707, 0.886], ["O", 0.2607, 0.8151, 0.8159], ["O", 0.9516, 0.9887, 0.7187], ["Sn", 0.3177, 0.7905, 0.9359], ["O", 0.7925, 0.0244, 0.5725], ["O", 0.8699, 0.8633, 0.4482], ["O", 0.0566, 0.2244, 0.5507], ["Sn", 0.3688, 0.6763, 0.7238], ["Sn", 0.3983, 0.0661, 0.5659], ["Sn", 0.3018, 0.9547, 0.7851], ["O", 0.1218, 0.1348, 0.9786], ["O", 0.9713, 0.6684, 0.8654], ["O", 0.0007, 0.6941, 0.5541], ["O", 0.8111, 0.3981, 0.6652], ["O", 0.4714, 0.3485, 0.9567], ["O", 0.8382, 0.4778, 0.7456], ["O", 0.6464, 0.6425, 0.5949], ["Sn", 0.5579, 0.9475, 0.7197], ["O", 0.835, 0.2603, 0.5874], ["O", 0.4168, 0.7539, 0.6608], ["Sn", 0.6457, 0.9426, 0.5431], ["Sn", 0.1507, 0.1032, 0.5161], ["O", 0.4723, 0.1668, 0.6108], ["O", 0.4553, 0.6806, 0.5167], ["Sn", 0.4899, 0.0158, 0.9444], ["O", 0.7641, 0.6613, 0.8168], ["O", 0.7477, 0.0357, 0.8608], ["O", 0.6675, 0.686, 0.4456], ["Sn", 0.9481, 0.1181, 0.5859], ["O", 0.2833, 0.201, 0.552], ["O", 0.9452, 0.0128, 0.6376], ["O", 0.0324, 0.0147, 0.4825], ["O", 0.3854, 0.2568, 0.7032], ["O", 0.7443, 0.6811, 0.737], ["O", 0.7121, 0.3238, 0.9325], ["Sn", 0.8247, 0.6774, 0.5696], ["Sn", 0.284, 0.8941, 0.6648], ["O", 0.1991, 0.0699, 0.6818], ["O", 0.6466, 0.3761, 0.5638], ["Sn", 0.4518, 0.2096, 0.845], ["O", 0.8989, 0.2301, 0.7153], ["O", 0.2688, 0.3047, 0.6352], ["O", 0.4754, 0.7051, 0.9522], ["O", 0.3095, 0.596, 0.7726], ["O", 0.0216, 0.2212, 0.6358], ["O", 0.082, 0.4474, 0.605], ["O", 0.5057, 0.7199, 0.8294], ["O", 0.291, 0.9946, 0.5192], ["O", 0.1057, 0.3487, 0.7099], ["Sn", 0.8886, 0.6475, 0.7723], ["Sn", 0.1434, 0.6153, 0.5246], ["O", 0.6238, 0.5762, 0.6683], ["O", 0.4669, 0.902, 0.5553], ["O", 0.4361, 0.9957, 0.6762], ["Sn", 0.9378, 0.0632, 0.8629], ["O", 0.6062, 0.1141, 0.4288], ["O", 0.631, 0.339, 0.7272], ["O", 0.5452, 0.5683, 0.7582], ["O", 0.0933, 0.1367, 0.8649], ["O", 0.3482, 0.0508, 0.838], ["O", 0.6388, 0.8808, 0.6039], ["O", 0.2276, 0.4686, 0.5383], ["O", 0.8618, 0.4631, 0.8639], ["O", 0.9892, 0.7776, 0.7593], ["O", 0.2229, 0.6812, 0.9719], ["Sn", 0.5016, 0.2157, 0.7513], ["Sn", 0.0245, 0.1094, 0.6856], ["Sn", 0.782, 0.9436, 0.6333], ["O", 0.7123, 0.2396, 0.4882], ["O", 0.3814, 0.3667, 0.4521], ["Sn", 0.5442, 0.7257, 0.8916], ["O", 0.7135, 0.7735, 0.8934], ["O", 0.063, 0.9932, 0.5638], ["O", 0.3695, 0.9102, 0.9813], ["Sn", 0.8949, 0.3682, 0.9169], ["Sn", 0.675, 0.5142, 0.7238], ["O", 0.6296, 0.5628, 0.8915], ["Sn", 0.7313, 0.2427, 0.6882], ["O", 0.2457, 0.4353, 0.9542], ["Sn", 0.9762, 0.3659, 0.7518], ["O", 0.3853, 0.8615, 0.4536], ["O", 0.7599, 0.5706, 0.5233], ["O", 0.4597, 0.8836, 0.9054], ["O", 0.6018, 0.2969, 0.8637], ["O", 0.5806, 0.4887, 0.4812], ["O", 0.8897, 0.0716, 0.7978], ["O", 0.8489, 0.869, 0.9874], ["O", 0.6745, 0.8647, 0.6791], ["O", 0.0691, 0.3952, 0.8941], ["O", 0.0056, 0.7327, 0.9448], ["O", 0.5235, 0.1174, 0.896], ["Sn", 0.9356, 0.3765, 0.6229], ["Sn", 0.0057, 0.9425, 0.7744], ["O", 0.1543, 0.03, 0.7711], ["O", 0.2964, 0.0118, 0.6138], ["Sn", 0.0701, 0.8307, 0.5892], ["Sn", 0.6774, 0.476, 0.6191], ["Sn", 0.0237, 0.8221, 0.8923], ["O", 0.4369, 0.0336, 0.7568], ["O", 0.3137, 0.083, 0.9413], ["Sn", 0.5628, 0.4101, 0.909], ["O", 0.8529, 0.4073, 0.4615], ["O", 0.6923, 0.0268, 0.9444], ["Sn", 0.7256, 0.4031, 0.507], ["Sn", 0.6194, 0.7183, 0.7825], ["O", 0.3039, 0.2439, 0.8796], ["O", 0.1842, 0.2141, 0.471], ["O", 0.6504, 0.6132, 0.9855], ["O", 0.5035, 0.787, 0.7396], ["O", 0.4172, 0.4525, 0.8786], ["Sn", 0.6476, 0.2085, 0.5935], ["Sn", 0.3485, 0.1458, 0.6546], ["O", 0.2172, 0.7591, 0.5561], ["O", 0.6165, 0.3218, 0.6413], ["O", 0.3361, 0.5401, 0.6865], ["O", 0.8656, 0.2111, 0.8888], ["O", 0.592, 0.9256, 0.4841], ["Sn", 0.3506, 0.8215, 0.517], ["O", 0.939, 0.3188, 0.9719], ["O", 0.5775, 0.1089, 0.5475], ["O", 0.6674, 0.9017, 0.772], ["Sn", 0.5816, 0.7463, 0.6415], ["O", 0.5917, 0.1574, 0.8024], ["Sn", 0.1913, 0.3367, 0.5766], ["Sn", 0.255, 0.41, 0.8949], ["Sn", 0.619, 0.6676, 0.5019], ["O", 0.0238, 0.5385, 0.7825], ["O", 0.8432, 0.5201, 0.6001], ["Sn", 0.8003, 0.6258, 0.8808], ["Sn", 0.324, 0.6563, 0.8283], ["Sn", 0.695, 0.1667, 0.9003], ["O", 0.2752, 0.8306, 0.7226], ["O", 0.9453, 0.9643, 0.9125], ["O", 0.8838, 0.8034, 0.609], ["O", 0.8367, 0.5273, 0.9422], ["O", 0.7283, 0.7879, 0.5313], ["O", 0.2298, 0.7202, 0.4806], ["Sn", 0.0328, 0.4732, 0.8398], ["O", 0.722, 0.116, 0.644], ["Sn", 0.2646, 0.3877, 0.691]]}, "structure_after_r2scan": {"lattice_angstrom": [[11.361, 0.0, 0.0], [0.0, 11.361, 0.0], [0.0, 0.0, 32.851]], "sites_fractional": [["Ge", 0.9762, 0.9705, 0.4367], ["Ge", 0.2653, 0.265, 0.4342], ["Ge", 0.9658, 0.4877, 0.442], ["Ge", 0.2708, 0.7633, 0.4317], ["Ge", 0.5235, 0.9789, 0.439], ["Ge", 0.7192, 0.2177, 0.4342], ["Ge", 0.4877, 0.4609, 0.4355], ["Ge", 0.7667, 0.7714, 0.4228], ["Ge", 0.1162, 0.3783, 0.3942], ["Ge", 0.378, 0.114, 0.3942], ["Ge", 0.1233, 0.8724, 0.3911], ["Ge", 0.3811, 0.615, 0.3933], ["Ge", 0.6261, 0.3651, 0.3889], ["Ge", 0.8768, 0.1209, 0.3934], ["Ge", 0.6231, 0.8761, 0.3826], ["Ge", 0.8808, 0.6203, 0.3883], ["Ge", 0.9996, 0.2494, 0.3488], ["Ge", 0.249, 0.0003, 0.3481], ["Ge", 0.0029, 0.7478, 0.3464], ["Ge", 0.2458, 0.4991, 0.3489], ["Ge", 0.4952, 0.2424, 0.3476], ["Ge", 0.7527, 0.0058, 0.3459], ["Ge", 0.4961, 0.7429, 0.3463], ["Ge", 0.7485, 0.4983, 0.3471], ["Ge", 0.125, 0.125, 0.3026], ["Ge", 0.375, 0.375, 0.3026], ["Ge", 0.125, 0.625, 0.3026], ["Ge", 0.375, 0.875, 0.3026], ["Ge", 0.625, 0.125, 0.3026], ["Ge", 0.875, 0.375, 0.3026], ["Ge", 0.625, 0.625, 0.3026], ["Ge", 0.875, 0.875, 0.3026], ["Ge", 0.0, 0.0, 0.2594], ["Ge", 0.25, 0.25, 0.2594], ["Ge", 0.0, 0.5, 0.2594], ["Ge", 0.25, 0.75, 0.2594], ["Ge", 0.5, 0.0, 0.2594], ["Ge", 0.75, 0.25, 0.2594], ["Ge", 0.5, 0.5, 0.2594], ["Ge", 0.75, 0.75, 0.2594], ["Ge", 0.125, 0.375, 0.2161], ["Ge", 0.375, 0.125, 0.2161], ["Ge", 0.125, 0.875, 0.2161], ["Ge", 0.375, 0.625, 0.2161], ["Ge", 0.625, 0.375, 0.2161], ["Ge", 0.875, 0.125, 0.2161], ["Ge", 0.625, 0.875, 0.2161], ["Ge", 0.875, 0.625, 0.2161], ["Ge", 0.0, 0.25, 0.1729], ["Ge", 0.25, 0.0, 0.1729], ["Ge", 0.0, 0.75, 0.1729], ["Ge", 0.25, 0.5, 0.1729], ["Ge", 0.5, 0.25, 0.1729], ["Ge", 0.75, 0.0, 0.1729], ["Ge", 0.5, 0.75, 0.1729], ["Ge", 0.75, 0.5, 0.1729], ["Ge", 0.125, 0.125, 0.1297], ["Ge", 0.375, 0.375, 0.1297], ["Ge", 0.125, 0.625, 0.1297], ["Ge", 0.375, 0.875, 0.1297], ["Ge", 0.625, 0.125, 0.1297], ["Ge", 0.875, 0.375, 0.1297], ["Ge", 0.625, 0.625, 0.1297], ["Ge", 0.875, 0.875, 0.1297], ["Ge", 0.0025, 0.9955, 0.0844], ["Ge", 0.2402, 0.263, 0.0886], ["Ge", 0.9987, 0.5027, 0.0873], ["Ge", 0.2522, 0.75, 0.083], ["Ge", 0.4929, 0.0061, 0.0847], ["Ge", 0.7538, 0.2482, 0.0851], ["Ge", 0.5104, 0.4912, 0.0861], ["Ge", 0.7496, 0.7521, 0.0851], ["Ge", 0.1293, 0.3942, 0.043], ["Ge", 0.3649, 0.1468, 0.0454], ["Ge", 0.1317, 0.882, 0.0357], ["Ge", 0.3869, 0.6167, 0.0443], ["Ge", 0.6452, 0.3798, 0.0389], ["Ge", 0.8745, 0.1197, 0.0416], ["Ge", 0.6202, 0.8786, 0.0423], ["Ge", 0.8882, 0.6336, 0.0433], ["Ge", 0.0195, 0.2425, 0.0074], ["Ge", 0.2297, 0.0509, 0.9965], ["Ge", 0.9795, 0.7755, 0.9957], ["Ge", 0.2476, 0.5306, 0.9949], ["Ge", 0.5002, 0.2605, 0.0032], ["Ge", 0.7552, 0.9825, 0.9964], ["Ge", 0.5205, 0.7256, 0.0008], ["Ge", 0.7599, 0.533, 0.9952], ["O", 0.3471, 0.6599, 0.8887], ["O", 0.027, 0.5561, 0.484], ["O", 0.1848, 0.8652, 0.9059], ["O", 0.1314, 0.8083, 0.6437], ["O", 0.542, 0.1186, 0.986], ["O", 0.6206, 0.1071, 0.7256], ["O", 0.3882, 0.2752, 0.7981], ["O", 0.1909, 0.5098, 0.8513], ["O", 0.987, 0.889, 0.8391], ["O", 0.9955, 0.3085, 0.8113], ["Sn", 0.7077, 0.035, 0.8037], ["Sn", 0.2254, 0.0457, 0.8884], ["O", 0.25, 0.8017, 0.8192], ["O", 0.9423, 0.9796, 0.7219], ["Sn", 0.3142, 0.7718, 0.9372], ["O", 0.7784, 0.0266, 0.5746], ["O", 0.8643, 0.8652, 0.4501], ["O", 0.0397, 0.2238, 0.5528], ["Sn", 0.3646, 0.6636, 0.7258], ["Sn", 0.384, 0.0637, 0.5687], ["Sn", 0.2918, 0.9367, 0.7856], ["O", 0.1169, 0.1483, 0.979], ["O", 0.958, 0.6475, 0.868], ["O", 0.9906, 0.6898, 0.5566], ["O", 0.798, 0.3945, 0.6745], ["O", 0.4603, 0.3522, 0.962], ["O", 0.8184, 0.4654, 0.7518], ["O", 0.6192, 0.6432, 0.591], ["Sn", 0.5448, 0.9421, 0.7222], ["O", 0.8189, 0.26, 0.5915], ["O", 0.4021, 0.7483, 0.664], ["Sn", 0.6336, 0.9425, 0.5444], ["Sn", 0.138, 0.1045, 0.5189], ["O", 0.4584, 0.1637, 0.6141], ["O", 0.4436, 0.6816, 0.5155], ["Sn", 0.4876, 0.992, 0.9477], ["O", 0.749, 0.6484, 0.8183], ["O", 0.7355, 0.0239, 0.8629], ["O", 0.6642, 0.6867, 0.4498], ["Sn", 0.9337, 0.1187, 0.5893], ["O", 0.2659, 0.1983, 0.5565], ["O", 0.9286, 0.0118, 0.6409], ["O", 0.0237, 0.0155, 0.4843], ["O", 0.3691, 0.2483, 0.707], ["O", 0.7329, 0.6705, 0.7376], ["O", 0.6982, 0.3072, 0.9364], ["Sn", 0.8144, 0.6749, 0.5714], ["Sn", 0.2686, 0.8869, 0.6687], ["O", 0.1842, 0.0615, 0.6842], ["O", 0.6317, 0.3707, 0.5619], ["Sn", 0.4371, 0.1955, 0.8495], ["O", 0.8825, 0.2178, 0.7204], ["O", 0.2512, 0.2988, 0.6387], ["O", 0.4692, 0.673, 0.9512], ["O", 0.2966, 0.5839, 0.7739], ["O", 0.0026, 0.2198, 0.6398], ["O", 0.0591, 0.4432, 0.6083], ["O", 0.4948, 0.6974, 0.8297], ["O", 0.2775, 0.9946, 0.5215], ["O", 0.0909, 0.336, 0.715], ["Sn", 0.8737, 0.6339, 0.7744], ["Sn", 0.1343, 0.6146, 0.5267], ["O", 0.6118, 0.5762, 0.6657], ["O", 0.4547, 0.9001, 0.5561], ["O", 0.4211, 0.989, 0.6793], ["Sn", 0.9248, 0.0459, 0.8665], ["O", 0.6089, 0.1101, 0.4272], ["O", 0.6111, 0.333, 0.7289], ["O", 0.5278, 0.569, 0.7504], ["O", 0.0832, 0.1138, 0.8678], ["O", 0.3375, 0.0348, 0.8402], ["O", 0.6242, 0.8821, 0.6052], ["O", 0.2151, 0.4703, 0.5443], ["O", 0.8456, 0.4449, 0.8666], ["O", 0.9715, 0.7656, 0.7612], ["O", 0.2171, 0.6748, 0.9753], ["Sn", 0.4863, 0.2081, 0.755], ["Sn", 0.01, 0.1049, 0.6891], ["Sn", 0.7671, 0.9407, 0.6358], ["O", 0.7074, 0.2362, 0.488], ["O", 0.3761, 0.3639, 0.4529], ["Sn", 0.5315, 0.7061, 0.8918], ["O", 0.6999, 0.7559, 0.8946], ["O", 0.0494, 0.9937, 0.5668], ["O", 0.406, 0.8678, 0.9845], ["Sn", 0.878, 0.3551, 0.9203], ["Sn", 0.6672, 0.5053, 0.7198], ["O", 0.6137, 0.5429, 0.8912], ["Sn", 0.7167, 0.2355, 0.692], ["O", 0.231, 0.4314, 0.9551], ["Sn", 0.959, 0.3542, 0.7558], ["O", 0.3742, 0.8642, 0.4552], ["O", 0.7519, 0.5655, 0.5254], ["O", 0.4501, 0.8647, 0.9053], ["O", 0.5915, 0.277, 0.8678], ["O", 0.5717, 0.4869, 0.4821], ["O", 0.8803, 0.0603, 0.8014], ["O", 0.8523, 0.8636, 0.9918], ["O", 0.6577, 0.8591, 0.6807], ["O", 0.0539, 0.3788, 0.8967], ["O", 0.9972, 0.7158, 0.9471], ["O", 0.5106, 0.0984, 0.8997], ["Sn", 0.913, 0.3769, 0.6286], ["Sn", 0.9933, 0.929, 0.7772], ["O", 0.1428, 0.0143, 0.7755], ["O", 0.2847, 0.0046, 0.6163], ["Sn", 0.0585, 0.8298, 0.5909], ["Sn", 0.6469, 0.4783, 0.614], ["Sn", 0.0135, 0.8027, 0.8944], ["O", 0.4224, 0.0276, 0.7591], ["O", 0.3015, 0.0387, 0.9461], ["Sn", 0.5489, 0.3933, 0.9117], ["O", 0.8429, 0.4076, 0.4603], ["O", 0.6861, 0.0025, 0.9464], ["Sn", 0.7168, 0.4002, 0.5063], ["Sn", 0.6071, 0.7086, 0.7825], ["O", 0.2901, 0.2199, 0.8866], ["O", 0.1793, 0.2143, 0.4739], ["O", 0.6583, 0.6482, 0.9916], ["O", 0.483, 0.789, 0.746], ["O", 0.4026, 0.4194, 0.8791], ["Sn", 0.6339, 0.2059, 0.5954], ["Sn", 0.3336, 0.139, 0.6575], ["O", 0.2062, 0.7598, 0.5572], ["O", 0.6071, 0.3255, 0.641], ["O", 0.3133, 0.5341, 0.6882], ["O", 0.8559, 0.1908, 0.8963], ["O", 0.5868, 0.931, 0.485], ["Sn", 0.338, 0.8223, 0.5176], ["O", 0.9306, 0.3286, 0.9758], ["O", 0.5615, 0.1073, 0.5497], ["O", 0.6581, 0.8926, 0.7745], ["Sn", 0.5639, 0.7452, 0.6409], ["O", 0.5782, 0.1459, 0.8055], ["Sn", 0.1726, 0.3355, 0.5807], ["Sn", 0.2386, 0.3904, 0.8972], ["Sn", 0.6091, 0.6633, 0.5052], ["O", 0.0096, 0.527, 0.7857], ["O", 0.8191, 0.5217, 0.6058], ["Sn", 0.7847, 0.6078, 0.8829], ["Sn", 0.3095, 0.6404, 0.8295], ["Sn", 0.6823, 0.1487, 0.9047], ["O", 0.2631, 0.8204, 0.7264], ["O", 0.9376, 0.9454, 0.9155], ["O", 0.8705, 0.8027, 0.6104], ["O", 0.8141, 0.5195, 0.9428], ["O", 0.7175, 0.7868, 0.5331], ["O", 0.2188, 0.7177, 0.4814], ["Sn", 0.0174, 0.462, 0.8431], ["O", 0.7034, 0.1131, 0.6466], ["Sn", 0.248, 0.3797, 0.6947]]}, "definitions": "The barrier for holes is the channel's valence edge less the insulator's, and that for electrons is the insulator's conduction edge less the channel's. By our own rule, the glass's valence edge passes over one filled level for every 20 anions, which in oxides usually puts it 0.2 to 0.7 eV under the highest, and with nitrogen can put it further. Its conduction edge passes over up to as many empty levels that are spread over fewer than ten atoms.", "notes_on_the_results": {"why_null": "Most of this design's stacks have no gap, so charge can cross their interfaces and pin the line-up. The mean barriers are left null, as are those of each stack with no gap."}, "run_times": ["r²SCAN and HSE06 on the channel's crystal in our DFT code (8 atoms): 44 s on 16 vCPUs (Intel Xeon).", "melt, quench and vibrations of the glass with PET-MAD, 6 runs (111 atoms): 838 to 2,584 s each on 4 vCPUs (AMD EPYC, Intel Xeon).", "r²SCAN relaxation of the glass in our DFT code, 6 runs (111 atoms): 96 to 337 s each on 16 vCPUs (AMD EPYC).", "levels of the glass in our DFT code, once with HSE06 and twice with dielectric-dependent PBE0, 6 runs (111 atoms): 281 to 1,157 s each on 16 vCPUs (AMD EPYC, Intel Xeon).", "melt and quench of the insulator on the channel with PET-MAD, 10 runs (239 atoms): 594 to 1,712 s each on 16 vCPUs (AMD EPYC, Intel Xeon).", "r²SCAN relaxation of the stack in our DFT code, 10 runs (239 atoms): 266 to 668 s each on 16 vCPUs (AMD EPYC, Intel Xeon)."]}